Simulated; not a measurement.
{"formula": "Y3BiO7", "space_group": "P-1", "property": "spin–orbit splittings at the band edges", "method": {"name": "r²SCAN with spin–orbit coupling", "program": "dft", "known_error": "In our tests on 11 semiconductors with no atom heavier than tellurium, r²SCAN's split-off energies were typically 5% under the measured ones (in Carrier and Wei, arXiv:cond-mat/0403409), while its gaps are usually too narrow, and its spin splittings have had only one test against measurement (Sakano et al., arXiv:1205.3005)."}, "notes": ["The bands, and so the gap, were made self-consistent with spin–orbit coupling, with no atom moved.", "The crystal has an inversion, which with time reversal keeps every level twofold, so no band's spins are split.", "Coordinates of k are in the reciprocal axes of the conventional cell.", "The remaining notes are on the crystal's structure and ground state.", "The gap in r²SCAN is typically 20 to 30% too narrow, by our tests."], "caution": "The crystal's structure or ground state is in some doubt; see the notes after the results.", "values": {"r²SCAN_gap_without_the_coupling_eV": 2.09, "r²SCAN_gap_with_the_coupling_eV": 2.13, "valence_top_at": "near k = (−0.48, 0.1, 0.35)", "conduction_bottom_at": "Γ", "valence_spin_splitting_meV": 0, "valence_spin_splitting_coefficient_α_eV_Å": 0, "conduction_spin_splitting_meV": 0, "conduction_spin_splitting_coefficient_α_eV_Å": 0}, "structure": {"cell": {"a": 6.497, "b": 6.488, "c": 7.643, "alpha": 73.1, "beta": 89.69, "gamma": 81.3}, "sites": [["Y", "2i", 0.2651, 0.4768, 0.3869], ["Y", "2i", 0.271, 0.4629, 0.8827], ["Y", "2i", 0.462, 0.9944, 0.2516], ["Bi", "1a", 0, 0, 0], ["Bi", "1b", 0, 0, 0.5], ["O", "2i", 0.0672, 0.6517, 0.6206], ["O", "2i", 0.0741, 0.6708, 0.0366], ["O", "2i", 0.1209, 0.9013, 0.2754], ["O", "2i", 0.2964, 0.0712, 0.5145], ["O", "2i", 0.2996, 0.0759, 0.9517], ["O", "2i", 0.4436, 0.3515, 0.1671], ["O", "2i", 0.4545, 0.3624, 0.6555]], "relaxed_in": "r²SCAN", "starting_structure": "a guess, made by putting other elements into another crystal's structure, and relaxing or resizing it with learned potentials"}, "ground_state": {"method": "r²SCAN", "program": "dft", "energy_above_hull_meV_per_atom": 0, "magnetic_order": "none"}, "notes_on_the_results": {"notes": ["Without the coupling, neither edge is a threefold level that lies clear of the other bands, so no split-off energy is given.", "The remaining notes are on the crystal's structure and ground state.", "Learned potentials relaxed some other structures of this formula and put them higher, and DFT didn't calculate them, so one may still be lower."]}, "run_times": {"this_property": ["r²SCAN+SOC single point with band energies (22 atoms, 36 k-points, with a search for the band edges over many further k-points): 26 s on 16 vCPUs (AMD EPYC)."]}}